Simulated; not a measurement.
{"formula": "Ho3GaO6", "space_group": "Cmc2_1", "property": "dielectric response", "method": {"name": "r²SCAN perturbation theory, at 0 K", "program": "our DFT code", "known_error": "In our tests against measurements, in r²SCAN, electronic permittivities of main-group and closed-shell compounds were typically 4% too high (65 crystals), and static ones under 20 were 4% off (85, mostly measured at room temperature); in oxides with 4f in the core, three electronic ones were within 7% and four static ones under 30 were 1 to 22% off."}, "notes": ["The indices and the reflectance, at normal incidence, hold well below the gap and above the vibrations, and the polarisability is by Clausius and Mossotti's relation. A single permittivity is a mean over directions, and the single index and the reflectance follow from the mean electronic permittivity. The principal indices are listed lowest first, and the birefringence is their spread.", "Tensors have x along a and y in the plane of a and b, and a Born tensor is that of the atom at its site's listed position, with a row for each direction of the field. An element's sites are numbered in the structure's order.", "The listed frequencies are harmonic, at Γ and transverse, with each degenerate set given once. Stability away from Γ wasn't calculated.", "The static permittivity is for a cell that keeps its shape, so it leaves out any part from a piezoelectric strain.", "The remaining notes are on the crystal's structure and ground state.", "Ho is calculated as trivalent, with its 4f electrons held in the core, so their moment and levels are left out. Its PAW file is pslibrary's, regenerated with an added f projector that was set by agreement with VASP.", "The gap in r²SCAN is usually too narrow, but the 4f levels that are left out, above all Pr's and Tb's, can really lie inside a wide gap, and make the real one narrower still."], "values": {"static_permittivity": 13.2, "electronic_permittivity": 3.86, "ionic_permittivity": 9.37, "refractive_index": 1.97, "principal_refractive_indices": [1.952, 1.955, 1.99], "birefringence": 0.039, "reflectance_below_the_gap": 0.106, "electronic_polarisability_Å3_per_formula_unit": 15.1, "static_permittivity_tensor": [[13.5, 0, 0], [0, 13.0, 0], [0, 0, 13.2]], "electronic_permittivity_tensor": [[3.82, 0, 0], [0, 3.81, 0], [0, 0, 3.96]], "born_charges_e": [{"site": "Ho1", "mean": 3.69, "tensor": [[3.62, 0, 0], [0, 3.64, -0.16], [0, -0.1, 3.82]]}, {"site": "Ho2", "mean": 3.76, "tensor": [[3.84, 0.31, 0.2], [0.22, 3.73, -0.02], [0.11, -0.07, 3.71]]}, {"site": "Ga", "mean": 2.67, "tensor": [[2.46, 0, 0], [0, 2.59, -0.11], [0, -0.02, 2.97]]}, {"site": "O1", "mean": -2.29, "tensor": [[-2.02, 0, 0], [0, -2.19, 0], [0, -0.03, -2.65]]}, {"site": "O2", "mean": -2.2, "tensor": [[-2.19, 0, 0], [0, -2.39, 0.16], [0, 0.21, -2.02]]}, {"site": "O3", "mean": -2.25, "tensor": [[-2.22, 0.25, 0.07], [0.32, -2.41, -0.23], [0.19, -0.23, -2.12]]}, {"site": "O4", "mean": -2.45, "tensor": [[-2.55, -0.08, -0.23], [-0.04, -2.15, -0.14], [-0.13, -0.11, -2.65]]}], "infrared_active_frequencies_cm-1": [99, 109, 114, 115, 126, 130, 135, 161, 164, 174, 182, 189, 198, 215, 224, 245, 248, 256, 311, 315, 320, 347, 357, 364, 365, 369, 369, 381, 410, 428, 437, 442, 462, 499, 533, 563, 573, 590, 598, 600, 627, 650, 652, 681], "permittivity_that_each_adds": [0.04, 0.06, 0.16, 0.05, 0.01, 0.01, 0.0, 0.0, 0.74, 1.06, 0.19, 0.45, 0.01, 0.07, 0.01, 0.0, 0.0, 0.11, 0.27, 1.74, 1.91, 0.16, 0.17, 1.24, 0.01, 0.0, 0.0, 0.12, 0.1, 0.19, 0.06, 0.04, 0.01, 0.0, 0.0, 0.01, 0.12, 0.0, 0.0, 0.12, 0.11, 0.0, 0.0, 0.0], "other_optical_frequencies_cm-1": [76, 118, 133, 142, 174, 251, 307, 364, 387, 398, 437, 576, 623], "highest_polar_longitudinal_frequency_cm-1": 692}, "structure": {"cell": {"a": 8.776, "b": 10.999, "c": 5.372}, "sites": [["Ho", "4a", 0, 0.102, 0], ["Ho", "8b", 0.1929, 0.3949, 0.0484], ["Ga", "4a", 0, 0.3067, 0.5787], ["O", "4a", 0, 0.284, 0.2409], ["O", "4a", 0, 0.4614, 0.7228], ["O", "8b", 0.1585, 0.236, 0.7585], ["O", "8b", 0.1604, 0.0169, 0.2749]], "relaxed_in": "r²SCAN", "starting_structure": "a measured one from the Crystallography Open Database"}, "ground_state": {"method": "r²SCAN", "program": "our DFT code", "energy_above_hull_meV_per_atom": 0, "magnetic_order_without_4f_moments": "none"}, "notes_on_the_results": {"notes": ["Of the 9.37 that the ions add to the mean permittivity, 1.91 comes from the vibration at 320 cm⁻¹ (kinetic energy 83% O and 10% Ga), 1.74 from that at 315 cm⁻¹ (83% O and 11% Ga) and 1.24 from that at 364 cm⁻¹ (87% O). The lowest vibration that adds 0.1 or more is at 114 cm⁻¹ (95% Ho), and adds 0.16. The polar vibrations' mean frequency, weighted by what each adds and taken over inverse squares, is 240 cm⁻¹.", "The lowest optical vibration's kinetic energy is 81% Ho and 13% Ga, and the highest one's 95% O."]}, "run_times": {"this_property": ["Our DFT code, r²SCAN DFPT Γ-point phonons, permittivity and Born charges with their ground state (20 atoms, 48 k-points, 96-point k-mesh for the field's response in a reduced basis): 11 min on 16 vCPUs (AMD EPYC)."]}}